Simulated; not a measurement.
{"formula": "BaCa2O3", "space_group": "P-3m1", "property": "refractive index and optical absorption", "method": {"name": "r²SCAN by independent particles, moved to HSE06's gap, without excitons, local fields, phonons or spin–orbit coupling", "program": "dft", "known_error": "In our tests on 54 crystals with direct gaps over 1.2 eV, it missed the refractive index measured below the gap by 3% on average, while Abbe numbers were about a quarter too high, and absorption near the edge was often only half the measured."}, "notes": ["The onsets share the error of HSE06's gap. In our tests on 150 semiconductors to which it gave 1 to 4 eV, HSE06 missed the measured gap by 0.3 eV on average, and was up to about 1 eV too narrow in ionic ones.", "The remaining notes are on the crystal's structure and ground state.", "The gap in r²SCAN is typically 20 to 30% too narrow, by our tests."], "values": {"refractive_index_at_long_wavelengths": 1.89, "electronic_permittivity": 3.57, "refractive_index_at_589_nm": 1.93, "refractive_index_at_589_nm_by_polarisation": {"across c": 1.92, "along c": 1.93}, "birefringence_at_long_wavelengths": 0.005, "birefringence_at_589_nm": 0.009, "abbe_number": 32, "onset_of_direct_absorption_at_1_per_μm_eV": 4.09, "onset_above_band_gap_eV": 0.22, "onset_of_direct_absorption_at_10_per_μm_eV": 4.5, "direct_absorption_at_589_nm_per_μm": 0, "efficiency_of_an_ideal_solar_cell_0.5_μm_thick_by_direct_absorption_percent": 0.0}, "structure": {"cell": {"a": 3.546, "c": 8.839}, "sites": [["Ba", "1a", 0, 0, 0], ["Ca", "2d", "1/3", "2/3", 0.3474], ["O", "1b", 0, 0, 0.5], ["O", "2d", "1/3", "2/3", 0.8047]], "relaxed_in": "r²SCAN", "starting_structure": "a calculated one from the Open Quantum Materials Database"}, "ground_state": {"method": "r²SCAN", "program": "dft", "energy_above_hull_meV_per_atom": 88, "magnetic_order": "none"}, "notes_on_the_results": {"notes": ["Every transition is moved up by 0.98 eV, which makes the least direct gap 4.08 eV, as in HSE06. The band gap in HSE06 is 3.86 eV, and without phonons nothing is absorbed between the two.", "The transition across r²SCAN's least direct gap, at M, is weak: its Kane energy 2|p|²/m is 0.71 eV, as a mean over polarisations (0.28 across c and 1.6 along c). No transition at that point up to 3.0 eV higher has a mean Kane energy of 1 eV.", "The polarisations' onsets lie close together: their spread, from where one reaches 1 per μm to where all do, is 0.06 eV.", "Up to 11 eV, the mean ε₂, smoothed, has peaks of 0.97 at 4.6 eV, 1.1 at 5.8 eV, 5.7 at 9.0 eV and 5.8 at 10.3 eV."]}, "run_times": {"this_property": ["HSE06 single point with band energies (6 atoms, 144 k-points, bands at 3 k-points): 22 s on 16 vCPUs (Intel Xeon).", "r²SCAN single point with independent-particle optics, 2 runs (6 atoms, 243 k-points): 7 s (1 k-point for the optics, 26 empty bands) and 4.3 min (36 empty bands) on 4 vCPUs (AMD EPYC).", "Together these used 24 vCPU-minutes."]}}